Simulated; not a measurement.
{"formula": "Ag6Au2Ga", "space_group": "C2/m", "property": "relaxed structure and formation energy", "method": {"name": "r²SCAN", "program": "dft", "known_error": "On alloys and other crystals with few anions or none in our tests, it missed measured formation enthalpies by 0.05 eV per atom and volumes by 1.5% on average. Its competing phases and elements may have used any of our builds. Put on one zero, their energies agreed within 0.13 meV per atom in nine of ten, but about one magnetic run in fifty ended in another state."}, "notes": ["A learned potential took the relaxation's first steps, and DFT finished it. No distortion of lower symmetry was looked for, except any that an order of spins or orbitals brings, so the crystal may be unstable against one.", "The values with spin–orbit coupling rest on a further run, with no atom moved. All the others leave it out.", "The hull is built from a list of measured and predicted phases of these elements, in the same method. Most of those were relaxed by a learned potential and then loosely by DFT, which in a few left the potential's cell as it was.", "In our tests the cohesive energies of 22 transition metals missed by 0.4 eV per atom on average, and a compound carries its elements' errors in proportion.", "The states at the Fermi level are averaged over about 0.1 eV.", "A label such as Ag1 counts that element's sites, in the structure's order.", "The formation energy is relative to fcc Ag, fcc Au and α-Ga.", "Our list of phases has no other structure of this formula, so none was compared."], "values": {"formation_energy_eV_per_atom": -0.017, "energy_above_hull_meV_per_atom": 61, "cohesive_energy_eV_per_atom": 3.01, "band_gap_eV": 0.0, "states_at_fermi_level_per_eV_per_atom": 0.27, "unenhanced_sommerfeld_coefficient_mJ_per_K2_per_mol_of_atoms": 0.64, "density_g_per_cm3": 11.82, "volume_Å3_per_atom": 17.34, "magnetic_order": "none", "formation_energy_with_spin_orbit_eV_per_atom": -0.018, "band_gap_with_spin_orbit_eV": 0.0, "states_at_fermi_level_with_spin_orbit_per_eV_per_atom": 0.27, "dimensions_of_bonding": 3, "is_polar": false, "nearest_neighbours_Å": {"Au–Ga": 2.65, "Ag–Ag": 2.77, "Ag–Ga": 2.79}, "neighbours": {"Ag1": "2 Ga at 2.79 and 2.90 Å, 8 Ag at 2.85 to 2.99 Å and 2 Au at 3.26 Å", "Ag2": "7 Ag at 2.77 to 2.99 Å and 3 Au (1 at 2.84, 1 at 2.90 and 1 at 2.96 Å)", "Au": "2 Ga at 2.65 Å, 8 Ag at 2.84 to 3.26 Å and 2 Au at 2.99 Å", "Ga": "4 Au at 2.65 Å, 4 Ag (2 at 2.79 and 2 at 2.90 Å) and 2 Ga at 2.99 Å"}, "lowest_mixture_of_other_formulas": [{"formula": "Ag3Au", "space_group": "Pm-3m", "share_of_atoms": 0.533, "formation_energy_eV_per_atom": -0.059, "structure_is_from": "the Materials Project"}, {"formula": "Ag8Au", "space_group": "I4/mmm", "share_of_atoms": 0.3, "formation_energy_eV_per_atom": -0.03, "structure_is_from": "Alexandria"}, {"formula": "AuGa2", "space_group": "Fm-3m", "share_of_atoms": 0.167, "formation_energy_eV_per_atom": -0.225, "structure_is_from": "the Materials Project"}], "energy_above_that_mixture_meV_per_atom": 61}, "structure": {"cell": {"a": 7.403, "b": 14.309, "c": 2.991, "beta": 99.93}, "sites": [["Ag", "4i", 0.3317, 0, 0.1761], ["Ag", "8j", 0.1615, 0.3303, 0.3175], ["Au", "4g", 0, 0.1528, 0], ["Ga", "2c", 0, 0, 0.5]], "relaxed_in": "r²SCAN", "before_relaxation": {"source": "a calculated one from the Alexandria database", "space_group": "C2/m", "cell": {"a": 7.401, "b": 14.447, "c": 3.078, "beta": 101.22}, "sites": [["Ag", "4i", 0.331, 0, 0.1729], ["Ag", "8j", 0.1625, 0.3313, 0.3215], ["Au", "4g", 0, 0.1528, 0], ["Ga", "2c", 0, 0, 0.5]]}}, "notes_on_the_results": {"notes": ["No lower state came from starting with parallel spins."]}, "run_times": {"relaxation_and_ground_state": ["The learned potential PET-MAD, first guess at the structure, which DFT may not use (9 atoms): 14 s on 4 vCPUs (AMD EPYC).", "r²SCAN single point, 2 runs (9 atoms): 13 s (240 k-points, light settings) and 16 s (63 k-points, spin-polarised) on 4 vCPUs (AMD EPYC).", "r²SCAN single point, 3 runs (9 atoms): from 7 s (240 k-points, spin-polarised, light settings) to 18 s (648 k-points) on 16 vCPUs (AMD EPYC), summing to 32 s.", "r²SCAN relaxation, 2 runs (9 atoms, 6 steps): 13 s (240 k-points) and 22 s (648 k-points) on 16 vCPUs (AMD EPYC).", "r²SCAN single point with band energies (9 atoms, 320 k-points, bands at 438 k-points): 22 s on 16 vCPUs (AMD EPYC).", "r²SCAN single point with density of states (9 atoms, 120 k-points, 960-point k-mesh for the density of states): 11 s on 16 vCPUs (AMD EPYC).", "r²SCAN+SOC single point with density of states (9 atoms, 120 k-points, 960-point k-mesh for the density of states): 42 s on 16 vCPUs (AMD EPYC).", "Together these used 41 vCPU-minutes."]}}